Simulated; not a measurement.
{"formula": "CaIn2Se4", "space_group": "I422", "property": "refractive index and optical absorption", "method": {"name": "r²SCAN+rVV10 by independent particles, moved to HSE06's gap, without excitons, local fields, phonons or spin–orbit coupling", "program": "dft", "known_error": "In our tests on 54 crystals with direct gaps over 1.2 eV, it missed the refractive index measured below the gap by 3% on average, while Abbe numbers were about a quarter too high, and absorption near the edge was often only half the measured."}, "notes": ["The onsets share the error of HSE06's gap. In our tests on 150 semiconductors to which it gave 1 to 4 eV, HSE06 missed the measured gap by 0.3 eV on average, and was up to about 1 eV too narrow in ionic ones.", "Coordinates of k are in the reciprocal axes of the conventional cell.", "The remaining notes are on the crystal's structure and ground state.", "The gap in r²SCAN+rVV10 is typically 20 to 30% too narrow, by our tests."], "structure": {"cell": {"a": 7.582, "c": 6.651}, "sites": [["Ca", "2a", 0, 0, 0], ["In", "4c", 0, 0.5, 0], ["Se", "8j", 0.1866, 0.6866, 0.25]], "relaxed_in": "r²SCAN+rVV10", "starting_structure": "a calculated one from the Alexandria database"}, "values": {"refractive_index_at_long_wavelengths": 2.63, "electronic_permittivity": 6.92, "refractive_index_at_589_nm": 2.89, "refractive_index_at_589_nm_by_polarisation": {"across c": 2.78, "along c": 3.11}, "birefringence_at_long_wavelengths": 0.238, "birefringence_at_589_nm": 0.324, "abbe_number": null, "onset_of_direct_absorption_at_1_per_μm_eV": 2.57, "onset_above_band_gap_eV": 0.17, "onset_of_direct_absorption_at_10_per_μm_eV": 3.07, "direct_absorption_at_589_nm_per_μm": 0, "efficiency_of_an_ideal_solar_cell_0.5_μm_thick_by_direct_absorption_percent": 10.3}, "ground_state": {"method": "r²SCAN+rVV10", "program": "dft", "energy_above_hull_meV_per_atom": 73, "magnetic_order": "none"}, "notes_on_the_results": {"notes": ["Every transition is moved up by 0.34 eV, which makes the least direct gap 2.55 eV, as in HSE06. The band gap in HSE06 is 2.40 eV, and without phonons nothing is absorbed between the two.", "The transition across r²SCAN+rVV10's least direct gap, at a point near k = (0.06, 0.06, 0), is allowed: its Kane energy 2|p|²/m is 1.42 eV, as a mean over polarisations (2.1 across c and 0.00 along c). Another strong transition lies only 0.10 eV higher, and isn't counted.", "The polarisations' onsets lie close together: their spread, from where one reaches 1 per μm to where all do, is 0.02 eV.", "Up to 10 eV, the mean ε₂, smoothed by 0.1 eV, has a peak of 11 at 4.4 eV.", "The mean index rises by 0.3428 from 656 to 486 nm, for an Abbe number of 5.5, which doesn't count, since the crystal absorbs at or near those wavelengths.", "Sunlight (AM1.5G) offers 7.5 mA/cm² above the band gap of 2.40 eV, of which a film 500 nm thick on a mirror, with no reflection at its front, absorbs 5.4 by direct transitions. With only the radiative loss of a perfect absorber with that gap, a film's efficiency would be 10.3%.", "The remaining notes are on the crystal's structure and ground state.", "Another structure of this formula, one built by analogy with a form of CaAl₂Se₄, in space group Cccm, lies 49 meV per atom below the crystal."]}, "run_times": {"this_property": ["HSE06 single point with band energies (7 atoms, 45 k-points, bands at 9 k-points): 45 s on 16 vCPUs (Intel Xeon).", "r²SCAN+rVV10 single point with independent-particle optics (7 atoms, 5×5×5 k-mesh, 90 bands, k·p interpolation between the k-points): 72 s on 4 vCPUs (Intel Xeon).", "r²SCAN+rVV10 single point with independent-particle optics (7 atoms, 5×5×5 k-mesh, 1 k-point for the optics, 19 empty bands): 34 s on 4 vCPUs (Intel Xeon).", "Together these used 19 vCPU-minutes."]}}